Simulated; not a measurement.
{"formula": "Nb2GaC", "space_group": "R-3m", "property": "Bader charges", "method": {"name": "r²SCAN, with Bader's analysis of the density", "program": "our DFT code", "known_error": "In our tests on over 100 crystals, our DFT code's and VASP's mean charges of an element differed by 0.01 e in the median, and by about 0.3 e at most, in perchlorates, where our DFT code's match a calculation with all the electrons."}, "notes": ["A Bader charge is not an oxidation state: in a salt it's usually smaller, and in an alloy it also counts how the atoms share the space.", "Our own script averages the atoms' charges, and gives any maximum of the density on a bond between two like atoms of a non-metal or metalloid to those atoms.", "Electrons between the atoms, as in an electride, count as an atom's unless the density has a maximum there."], "caution": "The crystal's structure or ground state is in some doubt; see the notes after the results.", "structure": {"cell": {"a": 3.149, "c": 20.401}, "sites": [["Nb", "6c", 0, 0, 0.2254], ["Ga", "3a", 0, 0, 0], ["C", "3b", 0, 0, 0.5]], "relaxed_in": "r²SCAN", "starting_structure": "a calculated one from the Alexandria database"}, "values": {"mean_charges_e": {"Nb": 1.3, "Ga": -0.73, "C": -1.87}, "mean_basin_volumes_Å3": {"Nb": 13.7, "Ga": 20.0, "C": 11.1}}, "ground_state": {"method": "r²SCAN", "program": "our DFT code", "energy_above_hull_meV_per_atom": 87, "magnetic_order": "none"}, "notes_on_the_results": {"notes": ["The remaining notes are on the crystal's structure and ground state.", "The crystal lies 87 meV per atom above another structure of this formula, one from the Materials Project in space group P6_3/mmc."]}, "run_times": {"this_property": ["Our DFT code, r²SCAN single point with Bader charges (4 atoms, 4,624 k-points): 21 s on 4 vCPUs (AMD EPYC)."]}}